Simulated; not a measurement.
{"formula": "La6IrBr10", "space_group": "P-1", "property": "Mössbauer parameters", "of": {"nucleus": "193Ir"}, "method": {"name": "r²SCAN+rVV10", "program": "our DFT code", "known_error": "In our tests its isomer shifts missed 7 measured ones by 0.12 mm/s on average, of a range of 2.5, but none was in an alloy."}, "notes": ["The parameters are for atoms at rest. They are calculated with harder PAW data than usual. Velocities are for the γ ray of 73 keV. The splitting has the sign of eQVzz, for the ground level's tabulated quadrupole moment Q of +751 mb (Stone, IAEA, INDC(NDS)-0833, 2021).", "The hyperfine field rests on the calculated magnetic order, leaves out its orbital and dipolar parts, which can be as large, and isn't given as a value. It has hardly been tested at this nucleus, and may be several times off.", "The isomer shift is against Ir metal, from the density at the nucleus by a straight line that is fitted to the measured shifts of 7 sites. So few sites make the known error itself unsure, and five of them are complex ions, which we calculated in salts of our own choice. We have compared this nucleus's splitting with measurement in only one oxide, where they agreed.", "Spin–orbit coupling is left out, which can move the gradients at and beside Ir. In our tests it moved some heavy elements' by next to nothing, and Bi's in Bi₂Se₃ by over half.", "The gradients are those of the magnetic state, whose order, uneven filling of the orbitals or slight distortion can give a site a gradient or an asymmetry that the structure's symmetry forbids.", "In our repeats, our DFT code's and VASP's largest splittings of this nucleus differed by over a quarter in 8 of 34 crystals.", "The remaining notes are on the crystal's structure and ground state.", "r²SCAN+rVV10 can choose the wrong magnetic order, or give one to a crystal that really has none."], "caution": "The crystal's structure or ground state is in some doubt; see the notes after the results.", "values": {"sites": {"Ir": {"isomer_shift_mm_per_s": 3.63, "contact_hyperfine_field_T": null}}}, "structure": {"cell": {"a": 7.737, "b": 9.504, "c": 9.587, "alpha": 111.24, "beta": 97.29, "gamma": 108.17}, "sites": [["La", "2i", 0.0159, 0.6939, 0.8954], ["La", "2i", 0.1356, 0.049, 0.7482], ["La", "2i", 0.3848, 0.1585, 0.2019], ["Ir", "1a", 0, 0, 0], ["Br", "2i", 0.0986, 0.3741, 0.8324], ["Br", "2i", 0.1823, 0.7238, 0.6284], ["Br", "2i", 0.263, 0.0697, 0.4552], ["Br", "2i", 0.3892, 0.4899, 0.287], ["Br", "2i", 0.4422, 0.8243, 0.0765]], "relaxed_in": "r²SCAN+rVV10", "starting_structure": "a guess, made by putting other elements into another crystal's structure, and relaxing or resizing it with learned potentials"}, "ground_state": {"method": "r²SCAN+rVV10", "program": "our DFT code", "energy_above_hull_meV_per_atom": 36, "magnetic_order": "ferromagnetic", "kind_of_order_is_decided_in_this_method": false}, "notes_on_the_results": {"notes": ["At Ir the calculation gives a contact hyperfine field of −30.0 T, counted as positive along the crystal's net spin moment.", "By Löwdin's projections, Ir's d orbitals hold 7.80 electrons, and dxy + dx²−y² − (dxz + dyz)/2 − dz² is +0.01, with z along the axis of Vzz. These counts move charge from anions to cations, so they compare only between sites with like neighbours, and to about 0.03 electron. A positive imbalance makes Vzz more positive, but uneven p orbitals, which aren't counted, often outweigh it.", "The remaining notes are on the crystal's structure and ground state.", "The magnetic order is undecided, since a rougher run with opposed spins, which are slight within the atomic spheres, ended near or below parallel spins and wasn't followed up.", "In r²SCAN+rVV10, a gap as narrow as this crystal's is often half the real one, or less."]}, "run_times": {"this_property": ["Our DFT code, r²SCAN+rVV10 single point with electric field gradients (17 atoms, 80 k-points, spin-polarised, 800 eV cutoff): 4.1 min on 16 vCPUs (AMD EPYC).", "Our DFT code, r²SCAN+rVV10 single point (17 atoms, 80 k-points, spin-polarised): 4.7 min on 16 vCPUs (Intel Xeon).", "Together these used 2.3 vCPU-hours."]}}